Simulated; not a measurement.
{"guest": "Ga", "face": "tetragonal WSi₂(112)", "about": "Ga in place of W, from the face inwards. That bears on whether it gathers at the face of a growing film of WSi2, or is buried in it. The face was cut from the crystal with a = 3.23, c = 7.86 Å, with Si outermost. Its outer atoms shift off their symmetric places, in patterns that lie within 0.02 eV a cell of one another.", "method": "Plane-wave PAW DFT in VASP 6.6.1, with its usual datasets at 450 eV. rev-vdW-DF2 made the structures, from the proposals of the learned potential PET-MAD. RPBE, BEEF-vdW and r²SCAN+rVV10 are single points on those, with all lengths scaled to each one's own lattice. The face is an ideal one, in a small cell with no other defect, and energies are electronic unless they say otherwise. The slab is W20Si48, 10.4 Å thick with its lowest 20 atoms held, in a cell of 0.83 nm² by 24 Å. Its k-mesh is 3×2 shifted for structures and 4×4 shifted for energies, which are extrapolated from a Gaussian smearing of 0.2 eV, and have a dipole correction. The slab's runs have no spin, and each state was tested for a magnet from one start in rev-vdW-DF2. Against rev-vdW-DF2's, lengths are +0.5% in RPBE, +0.0% in BEEF-vdW, -0.6% in r²SCAN+rVV10. The guest is counted from GaH3 less 3/2 H2, in the gas, and the atom that it replaces from solid W, which needn't be in equilibrium with this compound.", "search": "One W atom was replaced in each of 3 of its planes. At each site, PET-MAD relaxed 32 starts up to 1.5 Å off the site, and DFT the lowest one or two that stayed within 2.4 Å of it and left the other atoms on theirs. Any structure in which whole planes of the film had slid was set aside, even if lower, since these values are for the unfaulted film. The guest may be lower between the atoms, on top of the face, or where a neighbour has filled the site, none of which is sought here, and nor is any barrier.", "known_errors": ["Our check against measurements, mostly quoted ones, had only lone atoms in pure metals, with no halogen and only two on a lattice site. It added the interstitials' zero-point energies. For the deepest H's energy against the enthalpy of solution in the bulk, in 14 cases (H), rev-vdW-DF2 was off by a mean 0.11 eV (24% of their mean size), and by 21% in the changes between them, which met our mark. The first figure is 42% in RPBE, 52% in BEEF-vdW and 23% in r²SCAN+rVV10. For the face's state against the deepest, beside the enthalpy of segregation, in 15 cases (C, S, Si and H), rev-vdW-DF2 was off by a mean 0.29 eV (23% of their mean size), and by 56% in the changes between them, which missed our mark. The first figure is 25% in RPBE, 25% in BEEF-vdW and 30% in r²SCAN+rVV10. Those on a lattice site were off by 0.70 eV (50%) and 0.75 eV (79%), against measurements that we had marked beforehand as weak.", "In random samples, the differences between a case's states and tops moved by a mean 0.01 eV (1% of their mean size) and at most 0.10 eV, in 174 cases, with two more k-points each way in rev-vdW-DF2. Lone atoms' formation energies then moved by a mean 0.01 eV (1% of their mean size) and at most 0.14 eV, in 171 cases. The Bader charges' grid wasn't tested.", "Our DFT code, a second code with its own datasets, differed on the energies between states and tops by a mean 0.02 eV (1% of their mean size) and at most 0.14 eV, in 122 cases, and in r²SCAN+rVV10 by a mean 0.02 eV (1% of their mean size) and at most 0.15 eV, in 122 cases. It didn't repeat the formation energies.", "On lattice sites, a larger slab moved those differences in rev-vdW-DF2 by a mean 0.11 eV (13% of their mean size) and at most 0.53 eV, in 18 cases, and the formation energies by a mean 0.09 eV (5% of their mean size) and at most 0.59 eV, in 20 cases.", "Between the atoms, a larger slab moved those differences in rev-vdW-DF2 by a mean 0.08 eV (4% of their mean size) and at most 0.37 eV, in 9 cases, and the formation energies by a mean 0.05 eV (4% of their mean size) and at most 0.20 eV, in 9 cases.", "With three times the starts, on the same potential, 1 of 119 states and 1 of 15 tops were new or over 0.05 eV lower."], "sites": [{"site_under_the_outermost_atoms_Å": 1.2, "the_guest_lies": "beside or over the vacancy, rather than in it", "formation_energy_eV": {"rev-vdW-DF2": 0.6, "RPBE": 1.01, "BEEF-vdW": 0.84, "r²SCAN+rVV10": 0.9, "range": "0.41 eV, 49% of their mean size", "signs": "agree"}, "energy_over_that_at_5.1_Å_eV": {"rev-vdW-DF2": -1.06, "RPBE": -0.97, "BEEF-vdW": -1.09, "r²SCAN+rVV10": -1.06, "range": "0.12 eV, 11% of their mean size", "signs": "agree"}, "in_rev-vdW-DF2": {"move_off_the_site_Å": 2.02, "height_over_the_clean_face's_outermost_atoms_Å": 0.77, "nearest_neighbours_Å": {"Si": [2.55, 2.56, 2.62, 2.81]}, "bader_charge_e": 0.21, "largest_move_of_a_film_atom_Å": 1.04, "it_and_its_neighbours_Å": "Ga 0.00 0.00 0.77; Si 2.15 -0.63 -0.45; Si -0.66 2.27 -0.21; Si -0.94 -2.42 0.45; Si -2.37 -0.70 -0.56"}}, {"site_under_the_outermost_atoms_Å": 3.1, "the_guest_lies": "in the site", "formation_energy_eV": {"rev-vdW-DF2": 1.21, "RPBE": 1.56, "BEEF-vdW": 1.49, "r²SCAN+rVV10": 1.47, "range": "0.35 eV, 24% of their mean size", "signs": "agree"}, "energy_over_that_at_5.1_Å_eV": {"rev-vdW-DF2": -0.45, "RPBE": -0.43, "BEEF-vdW": -0.44, "r²SCAN+rVV10": -0.48, "range": "0.05 eV, 11% of their mean size", "signs": "agree"}, "in_rev-vdW-DF2": {"move_off_the_site_Å": 0.15, "height_over_the_clean_face's_outermost_atoms_Å": -3.28, "nearest_neighbours_Å": {"Si": [2.54, 2.59, 2.61, 2.62, 2.65, 2.67, 2.77, 2.8, 2.97, 3.1], "W": [3.07, 3.1]}, "bader_charge_e": 0.17, "largest_move_of_a_film_atom_Å": 0.26, "it_and_its_neighbours_Å": "Ga 0.00 0.00 -3.28; Si 0.02 0.03 -0.74; Si 0.02 -0.02 -5.87; Si 0.02 2.35 -4.41; Si 0.02 -2.32 -4.49; Si -2.33 1.17 -3.75; Si 2.36 1.17 -3.74; Si -2.39 -1.14 -2.48; Si 2.43 -1.13 -2.48; Si 0.02 -2.32 -1.42; W -2.23 -1.10 -5.07; W 2.27 -1.11 -5.07; Si 0.02 2.46 -1.40"}}, {"site_under_the_outermost_atoms_Å": 5.1, "the_guest_lies": "in the site", "formation_energy_eV": {"rev-vdW-DF2": 1.66, "RPBE": 1.98, "BEEF-vdW": 1.93, "r²SCAN+rVV10": 1.96, "range": "0.32 eV, 17% of their mean size", "signs": "agree"}, "in_rev-vdW-DF2": {"move_off_the_site_Å": 0.08, "height_over_the_clean_face's_outermost_atoms_Å": -5.03, "nearest_neighbours_Å": {"Si": [2.68, 2.68, 2.68, 2.69, 2.69, 2.7, 2.7, 2.7, 2.72, 2.76], "W": [3.15, 3.16, 3.24, 3.25]}, "bader_charge_e": 0.28, "largest_move_of_a_film_atom_Å": 0.18, "it_and_its_neighbours_Å": "Ga 0.00 0.00 -5.03; Si -0.01 -0.01 -2.35; Si 0.00 -2.33 -3.71; Si 0.00 2.31 -3.67; Si -2.35 -1.14 -4.38; Si 2.35 -1.14 -4.38; Si 0.00 -0.03 -7.73; Si 2.35 1.11 -5.75; Si -2.36 1.11 -5.75; Si 0.00 2.30 -6.48; Si 0.00 -2.33 -6.51; W 2.26 1.11 -3.14; W -2.27 1.11 -3.14; W 2.28 -1.15 -7.03; W -2.28 -1.15 -7.03"}}], "run_times": ["rev-vdW-DF2 single points on a crystal at several volumes in VASP, 2 runs (1 to 3 atoms): 327 to 403 s each on 16 vCPUs (AMD EPYC, Intel Xeon).", "RPBE single points on a crystal at several volumes in VASP, 2 runs (1 to 3 atoms): 21 to 76 s each on 16 vCPUs (AMD EPYC, Intel Xeon).", "BEEF-vdW single points on a crystal at several volumes in VASP, 2 runs (1 to 3 atoms): 228 to 552 s each on 16 vCPUs (AMD EPYC, Intel Xeon).", "r²SCAN+rVV10 single points on a crystal at several volumes in VASP, 2 runs (1 to 3 atoms): 94 to 250 s each on 16 vCPUs (AMD EPYC).", "a search with the learned potential PET-MAD, 4 runs (68 atoms): 65 to 108 s each on 16 vCPUs (AMD EPYC).", "rev-vdW-DF2 relaxation of a slab in VASP, with the learned potential PET-MAD choosing the steps, 8 runs (68 atoms): 412 to 1,034 s each on 16 vCPUs (AMD EPYC, Intel Xeon).", "rev-vdW-DF2 single point on a slab in VASP, with Bader's charges by critic2, 5 runs (68 atoms): 389 to 734 s each on 16 vCPUs (AMD EPYC, Intel Xeon).", "RPBE, BEEF-vdW and r²SCAN+rVV10 single points on a slab in VASP, 4 runs (68 atoms): 2,161 to 4,717 s each on 16 vCPUs (AMD EPYC, Intel Xeon).", "rev-vdW-DF2 test for spin in VASP, 4 runs (68 atoms): 843 to 1,135 s each on 16 vCPUs (AMD EPYC, Intel Xeon).", "rev-vdW-DF2 relaxation of a molecule, and its single points in four functionals, in VASP, 2 runs (2 to 4 atoms): 132 to 321 s each on 16 vCPUs (AMD EPYC)."]}